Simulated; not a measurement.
{"formula": "AgInSe2", "space_group": "I-42d", "property": "a calculation that gave no result", "of": "the gap in a hybrid whose exact exchange follows the crystal's screening at every distance", "method": {"name": "a range-separated dielectric-dependent hybrid, starting from the crystal as relaxed in r²SCAN+rVV10", "program": "dft", "in_general": "DD-RSH-CAM (Chen et al., 2018, Phys. Rev. Materials 2, 073803) has full exact exchange at short range, and at long range a share 1/ε∞, by r²SCAN. Elements beyond Ni bring spin–orbit coupling, except beside some lanthanides. Zero-point motion is omitted. On 37 semiconductors without O or Cu, at measured cells, its mean error was 0.16 eV, and plain HSE06's 0.22. Many oxides' gaps are 0.5 to 1 eV too wide. The DFT code gives the permittivity, the screening and the levels. Our own scripts fit the range, and find the band edges, taking levels between the k-mesh's points from a like hybrid of shorter range."}, "notes": ["Its times may leave out other runs that it had begun."], "structure": {"cell": {"a": 6.124, "c": 11.774}, "sites": [["Ag", "4a", 0, 0, 0], ["In", "4b", 0, 0, 0.5], ["Se", "8d", 0.2556, 0.25, 0.125]], "relaxed_in": "r²SCAN+rVV10", "starting_structure": "a measured one from the Crystallography Open Database"}, "notes_on_the_results": {"notes": ["The permittivity in r²SCAN didn't converge, so there is no share of exact exchange to take from it. Its last run gave 8.5 on average, which can't be trusted."]}, "run_times": {"this_calculation": ["r²SCAN DFPT permittivity and Born charges with their ground state (8 atoms, 200 k-points, 800-point k-mesh for the field's response in a reduced basis): 5.4 min on 16 vCPUs (Intel Xeon).", "r²SCAN DFPT permittivity and Born charges with their ground state (8 atoms, 800 k-points, 1,920-point k-mesh for the field's response in a reduced basis): 10 min on 32 vCPUs (Intel Xeon).", "Together these used 6.9 vCPU-hours."]}}